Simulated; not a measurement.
{"material": "amorphous C₆₀H₄₀ at 2.467 g/cm³", "nominal_atomic_percent": {"C": 60.0, "H": 40.0}, "how_its_cells_were_made": "Learned potentials (NEPs) cooled 6 melts of about 140 atoms (starting temperature 4000 K) at 8.8 to 35 K/ps, at the stated density. Of several coolings of each, the amorphous one of lowest energy was annealed by the learned potential PET-MAD. The amorphous ones were 6 from NEP89. VASP, in r²SCAN+rVV10 without spin, then relaxed each glass's atoms at 0 K. Springs hindered gas molecules from forming while it was hot. The density is an input. So fast a quench leaves far more dangling bonds than a real film has, and the composition may really crystallise or unmix.", "cell": "Number 6 of 6. One cell's values scatter about the glass's.", "atoms_in_the_cell": {"C": 84, "H": 56}, "structure": {"method": "A learned potential's quench, last relaxed in r²SCAN+rVV10 by our DFT code.", "cubic_cell_side_angstrom": 8.951, "positions_angstrom": {"C": [[4.14, 6.78, 7.43], [3.46, 6.37, 3.4], [3.73, 3.73, 3.61], [1.77, 8.16, 4.0], [6.72, 1.61, 0.58], [5.17, 4.03, 3.79], [5.88, 6.46, 0.21], [7.79, 7.99, 8.8], [5.35, 6.17, 6.67], [6.07, 4.98, 0.49], [6.82, 6.77, 6.46], [3.44, 1.45, 4.6], [1.79, 7.33, 5.29], [2.65, 0.2, 4.81], [2.54, 7.81, 1.52], [4.59, 7.09, 8.8], [6.6, 4.91, 1.92], [0.5, 1.33, 0.55], [6.18, 7.3, 1.44], [6.63, 8.88, 5.35], [2.96, 5.76, 7.36], [7.81, 2.68, 4.95], [2.84, 2.39, 0.28], [2.93, 4.69, 8.42], [4.25, 1.9, 8.92], [1.78, 4.08, 1.66], [3.85, 3.07, 2.33], [0.89, 6.11, 0.52], [2.93, 5.0, 3.76], [6.13, 4.07, 5.87], [7.34, 8.79, 7.8], [3.31, 2.59, 5.65], [4.17, 7.05, 4.56], [1.99, 1.14, 0.47], [4.35, 6.13, 2.21], [1.54, 7.45, 0.41], [8.39, 4.11, 3.15], [3.71, 8.12, 6.81], [2.04, 5.14, 0.64], [5.3, 1.95, 0.79], [8.45, 7.54, 2.19], [6.74, 0.76, 3.03], [7.42, 3.19, 3.53], [5.73, 4.94, 4.72], [4.85, 1.2, 4.4], [8.84, 3.26, 8.2], [7.3, 1.28, 8.15], [2.23, 7.2, 2.91], [8.74, 1.74, 8.24], [7.08, 8.21, 6.54], [3.21, 7.89, 5.45], [1.27, 2.67, 3.98], [4.29, 1.66, 7.47], [0.05, 6.16, 1.85], [5.55, 1.41, 3.22], [6.44, 4.21, 8.18], [2.75, 2.72, 4.34], [4.8, 5.92, 5.32], [3.95, 7.27, 1.22], [5.16, 2.43, 2.18], [7.8, 4.06, 7.51], [8.06, 5.03, 2.2], [0.22, 1.95, 4.84], [7.15, 8.71, 4.0], [0.75, 7.76, 6.27], [1.11, 3.63, 7.46], [4.72, 0.35, 6.82], [7.45, 8.13, 1.27], [2.85, 3.13, 1.5], [8.78, 1.09, 1.67], [7.61, 3.89, 5.96], [5.0, 8.18, 1.72], [2.47, 3.27, 8.0], [7.35, 0.69, 1.66], [1.69, 4.79, 2.98], [0.75, 4.05, 3.82], [5.89, 6.2, 2.42], [5.43, 0.59, 5.5], [2.99, 2.25, 6.99], [5.55, 4.71, 7.08], [2.54, 0.38, 1.65], [1.12, 6.13, 2.89], [6.12, 3.6, 2.77], [7.95, 7.68, 3.58]], "H": [[5.1, 4.52, 0.66], [0.56, 1.74, 5.84], [1.02, 3.23, 6.46], [4.22, 3.14, 5.67], [0.33, 0.91, 2.59], [3.52, 0.73, 1.89], [1.08, 4.7, 7.29], [4.57, 4.29, 7.21], [2.59, 4.98, 4.78], [2.87, 8.48, 7.4], [4.94, 7.71, 4.21], [0.34, 6.91, 6.8], [8.13, 7.02, 8.53], [1.06, 8.48, 7.02], [1.91, 0.51, 5.54], [2.21, 1.49, 7.02], [2.04, 6.31, 7.39], [8.1, 4.75, 5.53], [3.91, 4.61, 8.86], [1.71, 6.27, 5.17], [4.93, 8.11, 8.64], [8.85, 3.64, 0.26], [5.49, 0.03, 7.48], [2.89, 5.25, 6.42], [5.75, 3.06, 5.77], [0.77, 8.21, 0.3], [7.19, 2.56, 0.84], [2.1, 7.52, 8.45], [5.06, 2.34, 7.11], [6.82, 1.84, 7.37], [4.88, 8.38, 2.76], [0.71, 4.53, 4.8], [4.13, 5.15, 1.83], [6.06, 3.22, 8.34], [6.66, 5.31, 4.33], [8.88, 8.23, 5.73], [8.15, 6.88, 4.27], [7.49, 6.22, 7.08], [0.85, 3.57, 1.48], [5.02, 0.14, 1.17], [0.61, 6.25, 3.82], [8.94, 0.99, 4.42], [2.14, 0.55, 8.53], [1.24, 2.23, 3.0], [6.54, 6.69, 8.37], [7.14, 1.92, 5.29], [0.28, 5.88, 8.61], [3.99, 5.26, 5.52], [0.32, 1.32, 7.4], [1.98, 0.66, 2.52], [7.07, 6.47, 5.46], [2.75, 5.74, 1.16], [0.79, 8.55, 3.77], [6.14, 6.52, 3.41], [8.26, 5.04, 7.56], [0.37, 8.16, 2.09]]}}, "density": {"method": "It's an input.", "g_per_cm3": 2.47}, "pressure": {"method": "The static pressure at that density, in r²SCAN+rVV10 by our DFT code.", "known_error": "It was within 1.5 GPa of VASP's in 19 films. It depends on the quench, and isn't a prediction of a deposited film's stress.", "caution": "Some of these results are doubtful; see the notes after them.", "gpa": 25.5, "notes_on_the_results": {"caution": ["At this density the quenched network is strongly compressed, so the values below aren't those of a film that is free of stress."]}}, "thermal_conductivity": {"method": "Calculated by the harmonic theory of Allen and Feldman, in r²SCAN+rVV10 without spin, by our plane-wave PAW DFT code. That relaxed the cell's atoms again at its volume, to 0.003 eV/Å, and found its force constants by perturbation theory, at 500 eV and the k-point (¼, ¼, ¼). They were interpolated to 4×4×4 wavevectors. The long-ranged forces of the Born charges are left out in this cell, where the filled and empty levels at that k-point, which may be a defect's, lie within 0.5 eV, and the levels there are smeared by 0.05 eV. A mode's diffusivity sums its couplings to the others by the heat flux, and we gave that sum's delta function a Gaussian's standard deviation of 2.8 meV, which is four spacings of the lower half of the modes. The modes have Bose–Einstein statistics, and the structure is frozen at every temperature. Anharmonicity, the long free paths of sound waves, any electrons' heat and a film's interfaces are left out.", "known_error": "It failed its check, and can read far too low. For 17 films of silicon nitride, silicon and carbon at room temperature, it gave a median 0.7 of the measured value, and 0.4 to 1.0 for eight in ten. It told them apart no better than one constant does. Hydrogenated silicon came out at a third of the measured value, and a bulk diamond-like carbon at under a tenth. Three carbon films read 0.8 to 1.5 at room temperature, and 0.4 to 0.9 at 100 K.", "cautions": ["Some of these results are doubtful; see the notes after them."], "at_300_k_w_per_m_k": 1.56, "along_x_y_and_z_at_300_k_w_per_m_k": [1.62, 1.27, 1.8], "by_temperature_w_per_m_k": {"100 K": 0.41, "150 K": 0.737, "200 K": 1.05, "250 K": 1.32, "300 K": 1.56, "400 K": 1.94, "500 K": 2.2, "600 K": 2.39}, "notes_on_the_results": {"cautions": ["In this cell, halving or doubling the Gaussian changes the value at 300 K by 13%.", "In this cell, halving or doubling the Gaussian changes the value at 100 K by 39%."]}}, "run_times": ["r²SCAN+rVV10 relaxation, perturbation theory and Allen–Feldman sums in our DFT code (140 atoms): 435 s on 16 vCPUs (AMD EPYC)."]}